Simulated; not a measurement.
{"material": "an amorphous solid of 22.0% Ga, 24.0% Sn, 54.0% Te by atoms", "nominal_atomic_percent": {"Ga": 22.0, "Sn": 24.0, "Te": 54.0}, "how_its_cells_were_made": "A learned potential (a NEP) cooled 6 melts of about 100 atoms (starting temperature 1200 K) at 0.7 K/ps, under 0.3 GPa, and another, PET-MAD, annealed them. VASP, in r²SCAN+rVV10 without spin, then relaxed each glass's atoms and volume at 0 K. The melts were cooled under a load, which was chosen to bring six trial glasses near their measured densities. So fast a quench leaves more disorder than a real glass has, and the composition may really crystallise or unmix.", "cell": "Number 2 of 6. One cell's values scatter about the glass's.", "atoms_in_the_cell": {"Ga": 22, "Sn": 24, "Te": 54}, "structure": {"method": "A learned potential's quench, last relaxed in r²SCAN+rVV10 by our DFT code.", "cubic_cell_side_angstrom": 14.901, "positions_angstrom": {"Ga": [[0.11, 7.22, 9.73], [14.8, 0.87, 4.75], [12.73, 13.73, 14.29], [3.85, 14.69, 3.75], [2.52, 3.3, 3.94], [14.73, 5.23, 3.39], [8.02, 11.33, 12.62], [10.24, 13.67, 10.79], [13.13, 0.14, 10.0], [11.6, 3.06, 13.44], [2.9, 10.23, 2.2], [12.13, 12.66, 3.29], [11.32, 3.82, 5.14], [7.04, 8.31, 10.34], [14.57, 11.04, 4.71], [5.77, 12.09, 5.45], [9.47, 8.41, 10.19], [9.17, 8.58, 14.15], [4.3, 2.65, 10.69], [1.01, 9.98, 11.2], [13.1, 3.39, 11.46], [8.1, 8.57, 6.43]], "Sn": [[14.04, 10.36, 14.85], [1.91, 14.74, 12.18], [0.81, 3.72, 7.5], [8.69, 13.28, 2.42], [11.96, 4.54, 9.27], [8.22, 1.69, 6.14], [11.96, 11.09, 7.89], [5.26, 9.03, 14.0], [7.67, 8.44, 2.59], [1.89, 12.88, 7.75], [6.23, 14.3, 10.42], [5.33, 5.7, 5.07], [10.36, 5.63, 1.96], [3.38, 6.1, 12.0], [9.55, 1.09, 1.2], [10.74, 0.04, 7.33], [5.38, 13.15, 0.82], [8.63, 5.98, 13.54], [6.72, 4.66, 8.81], [13.02, 7.56, 12.98], [0.27, 3.76, 14.63], [4.1, 6.21, 0.83], [3.45, 9.27, 6.83], [5.39, 1.84, 14.73]], "Te": [[3.62, 4.77, 9.3], [0.24, 2.65, 2.67], [4.86, 14.31, 13.05], [0.3, 13.01, 14.62], [4.72, 3.89, 2.68], [12.36, 1.21, 0.4], [3.46, 0.48, 9.57], [3.22, 0.37, 1.29], [12.49, 5.12, 14.86], [1.77, 5.5, 5.25], [8.23, 6.49, 4.76], [6.4, 14.56, 4.52], [13.14, 2.24, 6.29], [13.54, 13.78, 7.74], [10.73, 1.29, 10.13], [0.58, 10.32, 7.03], [14.85, 5.52, 11.84], [9.39, 12.53, 8.54], [7.97, 10.8, 4.96], [3.31, 3.19, 13.14], [5.71, 3.13, 6.49], [12.36, 6.06, 4.2], [9.23, 3.0, 3.6], [14.7, 13.46, 3.47], [13.51, 9.27, 10.36], [2.53, 8.32, 9.64], [3.44, 11.24, 14.76], [7.15, 5.83, 1.09], [0.08, 1.89, 10.43], [10.62, 8.48, 1.52], [4.41, 8.23, 2.94], [0.37, 9.54, 2.62], [8.54, 13.88, 12.73], [0.98, 6.17, 1.18], [6.37, 6.14, 11.72], [6.89, 2.27, 10.76], [3.4, 12.04, 4.14], [13.89, 6.04, 7.72], [6.06, 7.79, 7.91], [12.66, 13.02, 11.69], [2.09, 12.23, 10.63], [5.83, 10.41, 11.4], [10.3, 10.1, 12.11], [9.01, 2.85, 13.88], [11.98, 10.53, 4.85], [4.77, 11.73, 7.85], [10.74, 6.27, 11.15], [10.37, 8.41, 7.74], [1.26, 8.8, 13.5], [11.19, 12.13, 0.87], [10.66, 14.54, 4.19], [7.45, 10.6, 0.23], [2.44, 1.16, 5.62], [9.88, 4.34, 7.34]]}}, "density": {"method": "The volume that VASP's r²SCAN+rVV10 gave after the learned potential's quench.", "known_error": "It was about 4% under the measured density in 32 chalcogenide glasses and films.", "g_per_cm3": 5.66}, "thermal_conductivity": {"method": "Calculated by the harmonic theory of Allen and Feldman, in r²SCAN+rVV10 without spin, by our plane-wave PAW DFT code. That relaxed the cell's atoms again at its volume, to 0.003 eV/Å, and found its force constants by perturbation theory, at 420 eV and Γ. They were interpolated to 4×4×4 wavevectors, with the long-ranged forces of the Born charges. A mode's diffusivity sums its couplings to the others by the heat flux, and we gave that sum's delta function a Gaussian's standard deviation of 0.31 meV, which is four spacings of the lower half of the modes. The modes have Bose–Einstein statistics, and the structure is frozen at every temperature. Anharmonicity, the long free paths of sound waves, any electrons' heat and a film's interfaces are left out.", "known_error": "It usually reads low, and it failed its check on changes. For about 35 chalcogenide glasses and films at room temperature, it gave a median of about 0.75 of the measured value, and 0.6 to 1.15 for eight in ten. Most bulk selenides read about 0.7, as did Ge₂Sb₂Te₅, the best-measured film, while one laboratory's films and two Te-rich glasses mostly read high. It followed the changes among bulk Ge–Ga–Se glasses, but among like tellurides it did worse than assuming none. Other temperatures are unchecked, and many such glasses soften or crystallise below 600 K.", "at_300_k_w_per_m_k": 0.154, "along_x_y_and_z_at_300_k_w_per_m_k": [0.15, 0.153, 0.159], "by_temperature_w_per_m_k": {"100 K": 0.144, "150 K": 0.15, "200 K": 0.153, "250 K": 0.154, "300 K": 0.154, "400 K": 0.155, "500 K": 0.155, "600 K": 0.156}}, "dielectric_response": {"method": "Perturbation theory in r²SCAN+rVV10 by our DFT code, on one shifted k-point, with the ions' part from the harmonic modes at Γ. One soft mode can dominate that part in a cell.", "known_error": "These weren't checked against measurements, and defect levels in a quenched cell's gap can inflate them. In 99 chalcogenide cells the electronic constant was a median 6% above that of a method in VASP, and the static one 9%. In this cell, the program warned that the k-points may be too few for this response.", "electronic_dielectric_constant": 15.3, "static_dielectric_constant": 29.8, "mean_born_charges_e": {"Ga": 2.48, "Sn": 3.15, "Te": -2.41}}, "run_times": ["r²SCAN+rVV10 relaxation, perturbation theory with a field and Allen–Feldman sums in our DFT code (100 atoms): 4,109 s on 16 vCPUs (AMD EPYC)."]}